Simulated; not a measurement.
{"formula": "BiGaSe3", "space_group": "P2_1/m", "property": "relaxed structure and formation energy", "method": {"name": "r²SCAN+rVV10", "program": "dft"}, "notes": ["A learned potential took the relaxation's first steps, and DFT finished it. No distortion of lower symmetry was looked for, except any that an order of spins or orbitals brings, so the crystal may be unstable against one.", "The values with spin–orbit coupling rest on a further run, with no atom moved. All the others leave it out. In our tests on four compounds of Pb, formation energies lay 0.12 eV per atom below measured enthalpies on average without the coupling, and 0.03 below with it.", "The hull is built from a list of measured and predicted phases of these elements, in the same method. Most of those were relaxed by a learned potential and then loosely by DFT, which in a few left the potential's cell as it was.", "Without spin–orbit coupling, which lowers free atoms of Tl, Pb, Bi and Po, the cohesive energy is too high.", "A label such as Se1 counts that element's sites, in the structure's order.", "The formation energy is relative to rhombohedral Bi, α-Ga and trigonal Se.", "Its two gaps alone don't show whether spin–orbit coupling has inverted the bands.", "Without spin–orbit coupling, the gap in r²SCAN+rVV10 of a compound of Pb, Bi or Po can be far wider than the real one, as it is in PbTe and Bi₂Te₃.", "With spin–orbit coupling a gap in r²SCAN+rVV10 is usually too narrow, unless the bands are inverted, so it needn't be nearer the real one than the gap without."], "caution": "Some of these results are doubtful; see the notes after them.", "structure": {"cell": {"a": 7.664, "b": 3.89, "c": 10.045, "beta": 89.85}, "sites": [["Bi", "2e", 0.2114, 0.25, 0.0657], ["Ga", "2e", 0.4475, 0.25, 0.6215], ["Se", "2e", 0.01, 0.25, 0.8204], ["Se", "2e", 0.5048, 0.25, 0.8479], ["Se", "2e", 0.7086, 0.25, 0.4728]], "relaxed_in": "r²SCAN+rVV10", "before_relaxation": {"source": "a calculated one from the Alexandria database", "space_group": "P2_1/m", "cell": {"a": 7.868, "b": 3.966, "c": 10.278, "beta": 90.62}, "sites": [["Bi", "2e", 0.2131, 0.25, 0.0613], ["Ga", "2e", 0.4548, 0.25, 0.6228], ["Se", "2e", 0, 0.25, 0.8259], ["Se", "2e", 0.5078, 0.25, 0.8492], ["Se", "2e", 0.7019, 0.25, 0.4696]]}}, "values": {"formation_energy_eV_per_atom": -0.464, "energy_above_hull_meV_per_atom": 102, "cohesive_energy_eV_per_atom": 3.2, "band_gap_eV": 0.7, "gap_is_direct": false, "least_direct_gap_eV": 0.88, "density_g_per_cm3": 5.72, "volume_Å3_per_atom": 29.95, "magnetic_order": "none", "formation_energy_with_spin_orbit_eV_per_atom": -0.411, "band_gap_with_spin_orbit_eV": 0.45, "least_direct_gap_with_spin_orbit_eV": 0.63, "dimensions_of_bonding": 3, "is_polar": false, "nearest_neighbours_Å": {"Ga–Se": 2.32, "Bi–Se": 2.82}, "neighbours": {"Bi": "6 Se at 2.82 to 3.13 Å [BiSe₆ trigonal prism]", "Ga": "4 Se (1 at 2.32, 2 at 2.47 and 1 at 2.49 Å) [GaSe₄ tetrahedron, angles 99 to 118°]", "Se1": "3 Bi (2 at 2.82 and 1 at 2.91 Å)", "Se2": "1 Ga at 2.32 Å and 3 Bi (2 at 3.05 and 1 at 3.13 Å)", "Se3": "3 Ga (2 at 2.47 and 1 at 2.49 Å)"}, "shortest_distances_of_other_pairs_Å": {"Ga–Ga": 3.22, "Bi–Bi": 3.89}, "lowest_mixture_of_other_formulas": [{"formula": "Bi2Se3", "space_group": "R-3m", "share_of_atoms": 0.5, "formation_energy_eV_per_atom": -0.439, "structure_is_from": "the Materials Project"}, {"formula": "Ga2Se3", "space_group": "Cc", "share_of_atoms": 0.5, "formation_energy_eV_per_atom": -0.694, "structure_is_from": "the Materials Project"}], "energy_above_that_mixture_meV_per_atom": 102}, "notes_on_the_results": {"notes": ["With a gap as narrow as this crystal's, r²SCAN+rVV10 can put the wrong valley lowest, as it does in Ge.", "In a separate calculation of its elastic constants at 0 K, a strain lowered the structure's energy, so it came out mechanically unstable. These values are for it undistorted.", "Through its 6 Se, Bi shares edges with 6 Bi, and corners with 3 Ga. Through its 4 Se, Ga shares edges with 2 Ga, and corners with 3 Bi and 2 Ga (Ga–Se–Ga 104°).", "Another structure of this formula, one from Alexandria in space group Ama2, lies 67 meV per atom below the crystal. That structure has a formation energy of −0.531 eV per atom and 28.8 Å³ per atom, and is listed with 10 atoms in its primitive cell. On its own mesh of k-points, that structure's gap is 1.5 eV in r²SCAN+rVV10.", "No moments survive from a start with parallel spins.", "The band gap is indirect, from a point near k = (0.5, 0.12, 0) to Γ. The least direct gap lies at a point near k = (0, 0, 0.23). Here k is in the reciprocal axes of the conventional cell."], "on_the_method": {"known_error": "On compounds with a large volume per atom in our tests, it missed measured formation enthalpies by 0.06 eV per atom and volumes by 1.7% on average. Its competing phases and elements may have used any of our builds. Put on one zero, their energies agreed within 0.13 meV per atom in nine of ten, but about one magnetic run in fifty ended in another state."}}, "run_times": {"relaxation_and_ground_state": ["The learned potential PET-MAD, first guess at the structure, which DFT may not use (10 atoms): 18 s on 4 vCPUs (AMD EPYC).", "r²SCAN+rVV10 single point, 2 runs (10 atoms): 11 s (40 k-points) and 22 s (36 k-points, spin-polarised) on 4 vCPUs (AMD EPYC).", "r²SCAN+rVV10 relaxation, 2 runs (10 atoms): 10 s (120 k-points, 2 steps) and 25 s (60 k-points, 10 steps) on 16 vCPUs (AMD EPYC).", "r²SCAN+rVV10 single point with band energies, 3 runs (10 atoms, 72 k-points): from 11 s (bands at 51 k-points) to 39 s (bands at 151 k-points) on 16 vCPUs (AMD EPYC), summing to 61 s.", "r²SCAN+rVV10+SOC single point with band energies, 2 runs (10 atoms, 40 k-points): 18 s (bands at 15 k-points) and 36 s (with a search for the band edges over many further k-points) on 16 vCPUs (AMD EPYC).", "Together these used 43 vCPU-minutes."]}}